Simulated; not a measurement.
{"formula": "Na2CeSbS4", "space_group": "P2/m", "property": "Bader charges", "method": {"name": "r²SCAN, with Bader's analysis of the density", "program": "our DFT code", "known_error": "In our tests on over 100 crystals, our DFT code's and VASP's mean charges of an element differed by 0.01 e in the median, and by about 0.3 e at most, in perchlorates, where our DFT code's match a calculation with all the electrons."}, "notes": ["Sites are numbered by element in the order of the structure's list, and are given only where an element's atoms differ by 0.05 e or more.", "A Bader charge is not an oxidation state: in a salt it's usually smaller, and in an alloy it also counts how the atoms share the space.", "Our own script averages the atoms' charges, and gives any maximum of the density on a bond between two like atoms of a non-metal or metalloid to those atoms.", "The values leave out spin–orbit coupling.", "The remaining notes are on the crystal's structure and ground state.", "r²SCAN leaves the 4f electron of trivalent Ce at the Fermi level, which can make an insulator a metal. A partly filled 4f shell has several states in r²SCAN, and a calculation can end in one that is up to 0.1 eV per atom above the lowest.", "Beside the open 4f shell of trivalent Ce, Eu or Yb, the gap in r²SCAN usually opens at the 4f levels, and was 4 to 8 times too narrow in our tests on five oxides.", "r²SCAN can choose the wrong magnetic order, or give one to a crystal that really has none."], "caution": "The crystal's structure or ground state is in some doubt; see the notes after the results.", "structure": {"cell": {"a": 7.037, "b": 4.072, "c": 7.071, "beta": 109.45}, "sites": [["Na", "1a", 0, 0, 0], ["Na", "1f", 0, 0.5, 0.5], ["Ce", "1e", 0.5, 0.5, 0], ["Sb", "1g", 0.5, 0, 0.5], ["S", "2m", 0.2658, 0, 0.747], ["S", "2n", 0.2675, 0.5, 0.2624]], "relaxed_in": "r²SCAN", "starting_structure": "a calculated one from the Alexandria database"}, "values": {"mean_charges_e": {"Na": 0.87, "Ce": 1.86, "Sb": 1.3, "S": -1.22}, "charges_of_unlike_sites_e": {"S1": -1.27, "S2": -1.18}, "mean_basin_volumes_Å3": {"Na": 9.6, "Ce": 20.2, "Sb": 20.6, "S": 32.8}}, "ground_state": {"method": "r²SCAN", "program": "our DFT code", "energy_above_hull_meV_per_atom": 33, "magnetic_order": "antiferromagnetic", "kind_of_order_is_decided_in_this_method": false}, "notes_on_the_results": {"notes": ["The remaining notes are on the crystal's structure and ground state.", "The magnetic order is undecided, since the lowest states are too close to rank with confidence.", "The gap depends on the order: in r²SCAN and on the same k-points, another state, with a net moment of 1.0 μB per formula unit, has a gap that is 0.06 eV narrower."]}, "run_times": {"this_property": ["Our DFT code, r²SCAN single point with Bader charges (16 atoms, 120 k-points, spin-polarised): 29 s on 16 vCPUs (AMD EPYC)."]}}